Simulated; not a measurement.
{"formula": "FeSnSbO6", "space_group": "P-31c", "property": "magnetic ordering temperature, exchange couplings and magnons", "method": {"name": "r²SCAN+U (U = 2.5 eV on Fe) fit to collinear orders' energies, with a classical Monte Carlo", "program": "The DFT code and UppASD 6.0.2", "known_error": "On oxides and fluorides with a U it was mostly too low, and came within a quarter of the measured ordering temperature for 7 of 9 in our first test but only 1 of 11 in a second, where it gave 0.1 to 2 times the measured one, and it was far too high for a ferromagnetic iodide."}, "notes": ["The couplings are from the energies of collinear orders, with the relaxed crystal held. 11 runs were made, in cells of up to 36 atoms. The k-meshes have 24 to 48 points.", "The magnons are from linear spin-wave theory without anisotropy.", "The Curie–Weiss temperature is much rougher than an ordering temperature, and can have the wrong sign where couplings compete.", "A coupling's neighbours are the number of such pairs that an atom of its first site has, on average.", "With the same couplings, quantum spins S would have mean-field and Curie–Weiss temperatures (S + 1)/S times as large as these classical ones.", "With a U the couplings and magnons may still be too strong. Classical spins order too low, which can hide that in the temperature.", "The values leave out spin–orbit coupling.", "The remaining notes are on the crystal's structure and ground state.", "In our tests on oxides, the gap in r²SCAN with a U missed measured ones by 0.5 eV on average, and was about as often too wide as too narrow.", "r²SCAN+U can choose the wrong magnetic order, or give one to a crystal that really has none."], "values": {"neel_temperature_K": 49, "mean_field_temperature_K": 66, "curie_weiss_temperature_K": -83, "model_keeps_the_order": true, "magnon_bandwidth_meV": 7.7, "fastest_magnon_speed_km_per_s": 5.1, "slowest_magnon_speed_km_per_s": 3.8, "mean_spins_with_what_they_induce_μB": {"Fe": 5.0}, "chief_couplings": [{"pair": "Fe–Fe", "distance_Å": 4.38, "neighbours": 2, "spins": "opposed", "J_meV": -1.15}, {"pair": "Fe–Fe", "distance_Å": 5.19, "neighbours": 6, "spins": "parallel", "J_meV": -0.35}, {"pair": "Fe–Fe", "distance_Å": 6.79, "neighbours": 6, "spins": "opposed", "J_meV": -2.83}]}, "structure": {"cell": {"a": 5.193, "c": 8.752}, "sites": [["Fe", "2b", 0, 0, 0], ["Sn", "2c", "1/3", "2/3", 0.25], ["Sb", "2d", "2/3", "1/3", 0.25], ["O", "12i", 0.0108, 0.3428, 0.6274]], "relaxed_in": "r²SCAN+U (U = 2.5 eV on Fe)", "starting_structure": "a calculated one from the Alexandria database"}, "ground_state": {"method": "r²SCAN+U", "program": "dft", "energy_above_hull_meV_per_atom": 122, "magnetic_order": "antiferromagnetic"}, "notes_on_the_results": {"notes": ["They are fitted to E = −Σ J e·e over pairs of unit vectors, so a positive J favours parallel spins. There are 4 couplings, out to 8.8 Å, which take in those of longer bonds. Of the couplings, 1 is too small to tell from none, and taken as none. The fit has no separate term for one bond within that reach, at 6.79 Å, so its coupling is either missing or taken in by others. The fit misses the energies by 0.07 meV per spin, where those energies span 19 meV per spin.", "All of one atom's couplings add up to: Fe +17.2 meV. In such a sum each counts as positive where it favours this order. In the model, parallel spins lie 19 meV per spin above this order, with the structure held.", "In the model this order is stable against every small turn, so no spiral, canting or other order lies lower.", "The remaining notes are on the crystal's structure and ground state.", "The crystal lies 122 meV per atom above another structure of this formula, one built by analogy with a form of CrSnSbO₆, in space group P4_2nm."]}, "run_times": {"this_property": ["r²SCAN+U single point, 2 runs (18 atoms, 48 k-points, spin-polarised): 15 s each on 4 vCPUs (Intel Xeon).", "r²SCAN+U single point, 9 runs (36 atoms, spin-polarised): from 9 s (24 k-points) to 54 s (48 k-points) on 16 vCPUs, summing to 3.1 min.", "UppASD, classical Heisenberg Monte Carlo temperature scan with the model's ground state and spin waves (2 spins and 14 couplings per cell, supercells of some thousands of spins): 22 s on 16 vCPUs (AMD EPYC).", "Together these used 57 vCPU-minutes."]}}